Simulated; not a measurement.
{"formula": "RbKAu4P2", "space_group": "I-4m2", "property": "band gap", "method": {"name": "HSE06, without phonons or spin–orbit coupling, but for the values that name the coupling", "program": "dft", "known_error": "In our tests on 27 semiconductors to which it gave under 1 eV, HSE06 missed the measured gap by 0.2 eV on average."}, "notes": ["The change that spin–orbit coupling makes to the gap is from HSE06 made self-consistent with it.", "In our tests on 16 gaps under 4 eV, HSE06 with the coupling was 0.2 eV narrower than measured on average, and it can be 1 eV narrower in an ionic crystal."], "structure": {"cell": {"a": 5.724, "c": 14.74}, "sites": [["Rb", "2a", 0, 0, 0], ["K", "2c", 0, 0.5, 0.25], ["Au", "8i", 0.2491, 0, 0.3744], ["P", "2b", 0, 0, 0.5], ["P", "2d", 0, 0.5, 0.75]], "relaxed_in": "r²SCAN+rVV10", "starting_structure": "a calculated one from the Open Quantum Materials Database"}, "values": {"band_gap_eV": 0.96, "gap_type": "direct", "valence_top_at": "Γ", "conduction_bottom_at": "Γ", "least_direct_gap_eV": 0.96, "band_gap_with_spin_orbit_eV": 0.8, "least_direct_gap_with_spin_orbit_eV": 0.8}, "ground_state": {"method": "r²SCAN+rVV10", "program": "dft", "energy_above_hull_meV_per_atom": 58, "band_gap_eV": 0.68, "band_gap_with_spin_orbit_eV": 0.53, "magnetic_order": "none"}, "notes_on_the_results": {"notes": ["The remaining notes are on the crystal's structure and ground state.", "The crystal's relaxation began in space group I-4 with 8 atoms in the primitive cell, and ended within 0.03 Å of the higher symmetry of space group I-4m2."]}, "run_times": {"this_property": ["HSE06 single point with band energies, 2 runs (8 atoms): 6 s (16 k-points, bands at 1 k-point) and 22 s (75 k-points, bands at 7 k-points) on 16 vCPUs (Intel Xeon).", "HSE06+SOC single point with band energies (8 atoms, 16 k-points, bands at 1 k-point): 83 s on 16 vCPUs (Intel Xeon).", "Together these used 30 vCPU-minutes."]}}